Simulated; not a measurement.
{"formula": "FeNi3", "space_group": "Pm-3m", "property": "relaxed structure and ground state", "method": {"name": "rev-vdW-DF2", "program": "VASP 6.6.1", "in_general": "The crystal is relaxed with density functional theory in VASP, a plane-wave PAW code, using rev-vdW-DF2, a nonlocal van der Waals functional, with spin. DFT starts from a learned potential's guess (PET-MAD or PET-OMat) where that lies near the starting structure, and from the starting structure too where the guess goes far. A few collinear magnetic orders are tried wherever a moment survives, and the relaxation keeps the starting symmetry unless such an order lowers it. All this is at 0 K, for perfectly ordered crystals, without zero-point energy, spin–orbit coupling or a Hubbard U. VASP gives the energies, forces and stresses, and our own optimiser moves the atoms and the cell, with the stress corrected for the finite cutoff.", "caveats": ["This functional's exchange is a GGA's, which makes a magnetic insulator's gap far too narrow, or closes it. In our test rev-vdW-DF2 gave NiCl₂ 1.0 eV, where HSE06 gave 4.2."]}, "notes": ["This functional's exchange is a GGA's, which makes a magnetic insulator's gap far too narrow, or closes it. In our test rev-vdW-DF2 gave NiCl₂ 1.0 eV, where HSE06 gave 4.2."], "structure": {"cell": {"a": 3.519}, "sites": [["Fe", "1a", 0, 0, 0], ["Ni", "3c", 0, 0.5, 0.5]], "relaxed_in": "rev-vdW-DF2", "starting_structure": "a measured one from the Crystallography Open Database", "before_relaxation": {"space_group": "Pm-3m", "cell": {"a": 3.545}, "sites": [["Fe", "1a", 0, 0, 0], ["Ni", "3c", 0, 0.5, 0.5]]}}, "values": {"volume_Å3_per_atom": 10.9, "density_g_per_cm3": 8.84, "formation_energy_eV_per_atom": -0.086, "band_gap_eV": 0.0, "magnetic_order": "ferromagnetic", "net_spin_moment_μB_per_formula_unit": 4.75, "largest_atomic_spin_moment_μB": 2.87}, "measured": ["Measured at an unlisted temperature: a = 3.545 Å (Ahmed and Bevan, Mineralogical Magazine, 1981; COD 9013941). The relaxed volume is 2.2% smaller."], "notes_on_the_results": {"notes": ["Relaxed FeNi₃: space group Pm-3m, 4 atoms in the primitive cell, 10.90 Å³ per atom, 8.84 g/cm³", "Neighbours: Fe has 12 Ni at 2.49 Å [cuboctahedron]. Ni has 4 Fe at 2.49 Å and 8 Ni at 2.49 Å [cuboctahedron]. The shortest Fe–Fe distance is 3.52 Å.", "Formation energy: −0.086 eV per atom, from ferromagnetic bcc Fe (space group Im-3m) and ferromagnetic fcc Ni (space group Fm-3m).", "Magnetism: ferromagnetic, with a net moment of 4.75 μB per formula unit (μ₀M = 1.269 T). The moments within atomic spheres, whose radii are about 0.4 of each atom's shortest bond and so grow with it, are Fe 2.87, Ni 0.67 μB.", "This is the lowest state found from seven collinear starts. On the structure relaxed from parallel spins, rougher runs with fewer k-points give the states these energies in meV per Fe or Ni atom, by the share of Fe–Fe pairs that are opposed: parallel, 0; 1/6 at 3.52 Å, +34; 1/3 at 3.52 Å, +58; 2/3 at 3.52 Å, +63; all at 3.52 Å, +94. With the full k-points, and relaxed only where that promised a gain, the best other state of short period lies 58 meV per Fe or Ni atom higher. An order that turns over less often, as with two layers up and two down, or unevenly, as with one spin in four, lies closer to parallel spins, at +34 meV per Fe or Ni atom in the rougher runs, but isn't counted as the best other state. The list leaves out the state without moments, which lies at +253.", "Band gap (rev-vdW-DF2): none, so it is a metal. The density of states at the Fermi level, averaged over about 0.1 eV, is 0.77 per eV per atom. Its spin polarisation is 60%, in favour of the minority spin."]}, "run_times": {"this_calculation": ["VASP, rev-vdW-DF2 single point, 11 runs: from 16 s (4 atoms, 5×5×5 k-mesh, spin-polarised, light settings) to 3.3 min (8 atoms, 512 k-points, spin-polarised) on 16 vCPUs, summing to 13 min.", "VASP, rev-vdW-DF2 single point (16 atoms, 256 k-points, spin-polarised, light settings): 3.9 min on 32 vCPUs (AMD EPYC).", "The learned potential PET-OMat, finite-difference Hessian to precondition DFT's relaxation, 3 runs: from 5 s (4 atoms) to 10 s (8 atoms) on 4 vCPUs (AMD EPYC), summing to 20 s.", "VASP, rev-vdW-DF2 relaxation, 3 runs (spin-polarised, 3 steps): from 1.7 min (4 atoms, 500 k-points) to 9.3 min (8 atoms, 512 k-points) on 16 vCPUs, summing to 14 min.", "VASP, rev-vdW-DF2 single point with band energies (4 atoms, 2,916 k-points, bands at 118 k-points, spin-polarised): 2.5 min on 16 vCPUs (AMD EPYC).", "Together these used 9.9 vCPU-hours."]}}